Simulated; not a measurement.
{"fragment": "CH3N", "formula": "CH3N", "face": "C54-TiSi₂(131)", "about": "Part of a network of reactions for the thermal atomic layer deposition of TiSi2 on itself. The slab was cut from the crystal at rev-vdW-DF2's lattice (a = 4.805, b = 8.267, c = 8.541 Å), and is 7.5 Å thick, with its lowest 50% of atoms held and Si and Ti outermost. In rev-vdW-DF2 its surface energy is 10% above that of the lowest face that was tried, (111), at chemical potentials midway between those of the film's equilibria with its two neighbouring solids. In rev-vdW-DF2's tests of this slab with Cl, CO and an adatom, a finer k-mesh than the energies' moved an energy of adsorption by up to 0.01 eV (0.8%), a wider cell (where the site was the same) by 0.008 eV (0.5%), and more held layers by 0.01 eV (0.7%), where the percentages are of those energies' mean size. By rev-vdW-DF2's static energies this ending would take up more Si even at the film's Si-poor limit, so a lone fragment here binds to a face that would probably be partly covered. The film is taken to be this form of the crystal, though it may grow in another, or be amorphous.", "method": "Plane-wave PAW DFT. rev-vdW-DF2 made the structures and vibrations, from starts that learned potentials proposed, and r²SCAN+rVV10, optB88-vdW and RPBE are single points on those structures. optB88-vdW is close kin to rev-vdW-DF2, so their agreement shows little, and RPBE has no dispersion, so it binds large fragments too weakly. A star marks what is adsorbed. Each fragment is alone in its cell on a clean face, where a film that grows is crowded and rough. Energies are electronic, with no zero-point energy unless they say so. The slab is Ti24Si48, with its lowest 36 atoms held, in a cell of 1.11 nm² by 22.5 Å, with a dipole correction. Its k-mesh is 2×2 shifted for structures and 3×3 shifted for energies, which are extrapolated from a Gaussian smearing of 0.2 eV. Each energy had a search for lower electronic states. rev-vdW-DF2's also tested for a magnet, and the other methods have spin only where it found one. Free molecules and solids were relaxed in rev-vdW-DF2 too, in cells and meshes of their own, and each method has one cutoff for them and the slab. Atoms count as bonded within 1.22 times the sum of their covalent radii plus 0.1 Å, and hollows of different stacking aren't told apart. Wavenumbers are with the slab held still, so by the reduced mass the stretch of a bond to one of its atoms is too low, by up to about half where that atom is much the lighter.", "search": "The learned potential PET-MAD relaxed 40 starts, which were made by docking it at random sites. It then tried 16 changes to the lowest. Another learned potential relaxed 96 more starts. DFT relaxed 3 of the proposed structures.", "known_errors": ["Against 9 binding energies of H, O and small molecules on Ru, Rh and Ir, derived from measurements, the mean absolute error was 0.33 eV (29% of the mean size) in rev-vdW-DF2, 0.49 (43%) in r²SCAN+rVV10, 0.33 (29%) in optB88-vdW and 0.29 (25%) in RPBE. In rev-vdW-DF2, all of them were too strong. RPBE's error is mostly that of NH₃ and two alkanes, which it binds too weakly or not at all. In rev-vdW-DF2, 7 differences between them of over 0.2 eV (0.61 on average) were 25% off, and 100% had the right sign. So rev-vdW-DF2 missed our pass mark (0.2 eV and 25%, with differences under 50% off and 85% right in sign). Trends between faces are barely tested. No measured case had a halogen, a precursor or a large ligand, or was on Mo or a compound.", "A random 75 early fragments were searched again, about three times as hard and from another seed. In rev-vdW-DF2 that found a state over 0.1 eV lower (3% of a mean formation energy) in 6 of them, by at most 0.8 eV. The larger ones among them had had about 50 to 65 starts on PET-MAD, where later ones have 112."], "first_starts_that_became_something_else_on_PET-MAD": {"CN* + 3 H*": 2}, "formation_energy_eV": {"reaction": "CH4(g) + NH3(g) → CH3N* + 2 H2(g)", "rev-vdW-DF2": -0.42, "r²SCAN+rVV10": -0.33, "optB88-vdW": -0.51, "RPBE": 0.35, "range": "0.86 eV, 214% of their mean size (0.18 eV without RPBE)", "signs": "differ, but only by RPBE's"}, "in_rev-vdW-DF2": {"bonded": "N to 1 Si and 2 Ti", "bonds_to_the_slab_Å": {"N5–Si(s)": [1.77], "N5–Ti(s)": [2.1, 2.13]}, "own_bonds_Å": {"C1–H2": 1.1, "C1–H3": 1.1, "C1–H4": 1.1, "C1–N5": 1.47}, "bader_charge_e": -1.31, "bader_charges_e": {"C1": 0.33, "H2": 0.01, "H3": 0.0, "H4": 0.01, "N5": -1.66}, "work_function_eV": {"clean": 4.38, "with_it": 4.09}, "d_band_centre_of_the_bonded_atoms_when_clean_eV": 1.09, "largest_move_of_a_slab_atom_Å": 0.18, "wavenumbers_cm-1": "102 115 136 322 361 484 1055 1085 1097 1396 1431 1440 2906 2965 2974", "poses_and_their_eV_above_it_on_the_structures_mesh": [["N to 1 Si and 2 Ti", 0.0], ["C to 1 Ti; N to 1 Si and 2 Ti", 0.03], ["N to 2 Si and 1 Ti", 0.14]], "structure_Å": "C1 0.00 0.00 2.40; H2 -1.02 -0.22 2.75; H3 0.38 0.88 2.95; H4 0.63 -0.86 2.67; N5 0.00 0.22 0.95; Ti(s) -0.37 -1.19 -0.55; Ti(s) -1.25 1.63 -0.06; Si(s) 1.37 0.70 -0.06"}, "run_times": ["a search for a fragment's poses with the learned potential PET-MAD (77 atoms): 193 s on 16 vCPUs (AMD EPYC).", "relaxations with a learned potential, and not DFT (77 atoms): 12 s on one shared H100.", "rev-vdW-DF2 relaxation of a slab, 4 runs (72 to 77 atoms): 31 to 87 s each on 16 vCPUs (AMD EPYC, Intel Xeon).", "rev-vdW-DF2 single point on a slab, with a search for lower electronic states, 4 runs (72 to 77 atoms): 17 to 351 s each on 16 vCPUs (AMD EPYC, Intel Xeon).", "r²SCAN+rVV10 single point on a slab, with a search for lower electronic states, 2 runs (72 to 77 atoms): 97 to 225 s each on 16 vCPUs (AMD EPYC).", "optB88-vdW single point on a slab, with a search for lower electronic states, 2 runs (72 to 77 atoms): 32 to 41 s each on 16 vCPUs (AMD EPYC).", "RPBE single point on a slab, with a search for lower electronic states, 2 runs (72 to 77 atoms): 26 to 38 s each on 16 vCPUs (AMD EPYC, Intel Xeon).", "rev-vdW-DF2 force constants of an adsorbate by finite differences in the DFT code (77 atoms): 681 s on 16 vCPUs (Intel Xeon)."]}